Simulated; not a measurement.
{"formula": "NH4SbCl6", "space_group": "C2/c", "property": "band gap", "method": {"name": "HSE06, without phonons or spin–orbit coupling, but for the values that name the coupling", "program": "dft", "known_error": ""}, "notes": ["The change that spin–orbit coupling makes to the gap is from HSE06 made self-consistent with it."], "values": {"band_gap_eV": 3.41, "gap_type": "direct", "valence_top_at": "Γ", "conduction_bottom_at": "Γ", "least_direct_gap_eV": 3.41, "band_gap_with_spin_orbit_eV": 3.41, "least_direct_gap_with_spin_orbit_eV": 3.41}, "structure": {"cell": {"a": 11.952, "b": 6.213, "c": 11.878, "beta": 99.92}, "sites": [["N", "4e", 0, 0.0964, 0.25], ["H", "8f", 0.0261, 0.0007, 0.3198], ["H", "8f", 0.0663, 0.1911, 0.2347], ["Sb", "4c", 0.25, 0.25, 0], ["Cl", "8f", 0.0785, 0.3907, 0.8902], ["Cl", "8f", 0.1475, 0.0651, 0.5345], ["Cl", "8f", 0.2052, 0.4135, 0.1695]], "relaxed_in": "r²SCAN+rVV10", "starting_structure": "a measured one from the Crystallography Open Database"}, "ground_state": {"method": "r²SCAN+rVV10", "program": "dft", "energy_above_hull_meV_per_atom": 0, "band_gap_eV": 2.5, "band_gap_with_spin_orbit_eV": 2.5, "magnetic_order": "none"}, "run_times": {"this_property": ["HSE06 single point with band energies (24 atoms, 24 k-points, bands at 5 k-points): 39 s on 16 vCPUs (Intel Xeon).", "HSE06 single point (24 atoms, 15 k-points): 8 s on 16 vCPUs (AMD EPYC).", "HSE06+SOC single point (24 atoms, 15 k-points): 72 s on 16 vCPUs (AMD EPYC).", "Together these used 32 vCPU-minutes."]}}